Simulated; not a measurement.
{"formula": "ScAu6Si2", "space_group": "P4/mmm", "property": "relaxed structure and formation energy", "method": {"name": "r²SCAN", "program": "our DFT code", "known_error": "On alloys and other crystals with few anions or none in our tests, it missed measured formation enthalpies by 0.05 eV per atom and volumes by 1.5% on average. Its competing phases and elements may have used any of our builds. Put on one zero, their energies agreed within 0.13 meV per atom in nine of ten, but about one magnetic run in fifty ended in another state."}, "notes": ["A learned potential took the relaxation's first steps, and DFT finished it. No distortion of lower symmetry was looked for, except any that an order of spins or orbitals brings, so the crystal may be unstable against one.", "The values with spin–orbit coupling rest on a further run, with no atom moved. All the others leave it out. In our tests on six compounds, our DFT code and VASP differed by 0.01 eV per atom on average in the coupling's effect on the formation energy.", "The hull is built from a list of measured and predicted phases of these elements, in the same method. Most of those were relaxed by a learned potential and then loosely by DFT, which in a few left the potential's cell as it was.", "In our tests the cohesive energies of 22 transition metals missed by 0.4 eV per atom on average, and a compound carries its elements' errors in proportion.", "The states at the Fermi level are averaged over about 0.1 eV.", "A label such as Au1 counts that element's sites, in the structure's order.", "The formation energy is relative to hcp Sc (ferromagnetic in r²SCAN, unlike the real metal; the moments lower that metal by about 40 meV per Sc atom), fcc Au and diamond Si.", "Our list of phases has no other structure of this formula, so none was compared."], "values": {"formation_energy_eV_per_atom": -0.253, "energy_above_hull_meV_per_atom": 76, "cohesive_energy_eV_per_atom": 4.02, "band_gap_eV": 0.0, "states_at_fermi_level_per_eV_per_atom": 0.31, "unenhanced_sommerfeld_coefficient_mJ_per_K2_per_mol_of_atoms": 0.72, "density_g_per_cm3": 13.5, "volume_Å3_per_atom": 17.54, "magnetic_order": "none", "formation_energy_with_spin_orbit_eV_per_atom": -0.266, "band_gap_with_spin_orbit_eV": 0.0, "states_at_fermi_level_with_spin_orbit_per_eV_per_atom": 0.31, "dimensions_of_bonding": 3, "is_polar": false, "nearest_neighbours_Å": {"Si–Si": 2.24, "Au–Si": 2.45, "Au–Au": 2.96, "Sc–Si": 3.16}, "neighbours": {"Sc": "8 Si at 3.16 Å and 8 Au at 3.18 Å", "Au1": "12 Au (4 at 2.96 and 8 at 2.97 Å) [cuboctahedron]", "Au2": "12 Au (4 at 2.96 and 8 at 2.97 Å)", "Au3": "2 Si at 2.45 Å (117° apart), 8 Au (4 at 2.96 and 4 at 2.97 Å) and 2 Sc at 3.18 Å [cuboctahedron]", "Si": "1 Si at 2.24 Å, 4 Au at 2.45 Å and 4 Sc at 3.16 Å"}, "lowest_mixture_of_other_formulas": [{"formula": "ScAu4", "space_group": "I4/m", "share_of_atoms": 0.556, "formation_energy_eV_per_atom": -0.582, "structure_is_from": "the Materials Project"}, {"formula": "Au4Si", "space_group": "I-42m", "share_of_atoms": 0.278, "formation_energy_eV_per_atom": -0.019, "structure_is_from": "OQMD"}, {"formula": "Si", "share_of_atoms": 0.167}], "energy_above_that_mixture_meV_per_atom": 76}, "structure": {"cell": {"a": 4.181, "c": 9.029}, "sites": [["Sc", "1a", 0, 0, 0], ["Au", "1b", 0, 0, 0.5], ["Au", "1d", 0.5, 0.5, 0.5], ["Au", "4i", 0, 0.5, 0.2658], ["Si", "2h", 0.5, 0.5, 0.1239]], "relaxed_in": "r²SCAN", "before_relaxation": {"source": "a guess, made by putting other elements into a known structure and scaling its cell", "space_group": "P4/mmm", "cell": {"a": 4.281, "c": 8.588}, "sites": [["Sc", "1a", 0, 0, 0], ["Au", "1b", 0, 0, 0.5], ["Au", "1d", 0.5, 0.5, 0.5], ["Au", "4i", 0, 0.5, 0.2686], ["Si", "2h", 0.5, 0.5, 0.1321]]}}, "notes_on_the_results": {"notes": ["No lower state came from starting with parallel or opposed spins."]}, "run_times": {"relaxation_and_ground_state": ["The learned potential PET-MAD, first guess at the structure, which DFT may not use (9 atoms): 11 s on 4 vCPUs (AMD EPYC).", "Our DFT code, r²SCAN single point, 12 runs: from 8 s (9 atoms, 196 k-points, light settings) to 26 s (18 atoms, 108 k-points, spin-polarised, light settings) on 4 vCPUs (AMD EPYC), summing to 2.8 min.", "Our DFT code, r²SCAN single point (18 atoms, 128 k-points, spin-polarised, light settings): 13 s on 16 vCPUs (AMD EPYC).", "Our DFT code, r²SCAN relaxation, 2 runs (9 atoms): 23 s (256 k-points, 5 steps) and 25 s (216 k-points, 8 steps) on 4 vCPUs (AMD EPYC).", "Our DFT code, r²SCAN relaxation (9 atoms, 576 k-points, 5 steps): 12 s on 16 vCPUs (AMD EPYC).", "Our DFT code, r²SCAN single point with band energies (9 atoms, 294 k-points, bands at 144 k-points): 7 s on 16 vCPUs (AMD EPYC).", "Our DFT code, r²SCAN single point with density of states (9 atoms, 128 k-points, 1,024-point k-mesh for the density of states): 18 s on 4 vCPUs (AMD EPYC).", "Our DFT code, r²SCAN+SOC single point with density of states (9 atoms, 128 k-points, 1,024-point k-mesh for the density of states): 18 s on 16 vCPUs (AMD EPYC).", "Together these used 30 vCPU-minutes."]}}